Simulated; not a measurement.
{"layers_of": "Al(CH3)", "formula": "AlCH3", "series": "Only the coverage changes.", "face": "IrAl(110)", "about": "Part of a network of reactions for the thermal atomic layer deposition of IrAl on itself. The slab was cut from the crystal at rev-vdW-DF2's lattice (a = 3.006 Å), and is 6.5 Å thick, with its lowest 50% of atoms held and Al and Ir outermost. In rev-vdW-DF2 it had the lowest surface energy, by only 1 to 3%, of 8 endings of 5 low-index faces that aren't polar, each in its smallest cell, at chemical potentials midway between those of the film's equilibria with its two neighbouring solids. In rev-vdW-DF2's tests of this slab with Cl, CO and an adatom, a finer k-mesh than the energies' moved an energy of adsorption by up to 0.04 eV (2.2%), a wider cell (where the site was the same) by 0.02 eV (1.0%), and more held layers by 0.08 eV (4.1%), where the percentages are of those energies' mean size.", "method": "Plane-wave PAW DFT in our DFT code. rev-vdW-DF2 made the structures and vibrations, from starts that learned potentials proposed, and r²SCAN+rVV10, optB88-vdW and RPBE are single points on those structures. optB88-vdW is close kin to rev-vdW-DF2, so their agreement shows little. RPBE has no dispersion, so it binds large fragments too weakly, to the slab and to each other. A star marks what is adsorbed. Energies are electronic, with no zero-point energy unless they say so. PET-MAD ran with D3 dispersion. The slab is Al32Ir32, with its lowest 32 atoms held, in a cell of 1.02 nm² by 25 Å, with a dipole correction. Its k-mesh is 2×2 shifted for structures and 3×3 for energies, which are extrapolated from a Gaussian smearing of 0.2 eV. Each energy had a search for lower electronic states. rev-vdW-DF2's also tested for a magnet, and the other methods have spin only where it found one. Each layer is the lowest that was found with every copy whole and touching the slab, and with no atom of the slab over about 1.8 Å from its site. It has to repeat with the cell, so an order that doesn't fit is missed. Copies may not come within bonding distance, of about 1.25 single bonds, except by metal, Si or B atoms, or as bare P. Nothing here tests a layer against breaking up, or against a compound of the film.", "known_errors": ["Against 9 binding energies of H, O and small molecules on Ru, Rh and Ir, derived from measurements, the mean absolute error was 0.33 eV (29% of the mean size) in rev-vdW-DF2, 0.49 (43%) in r²SCAN+rVV10, 0.33 (29%) in optB88-vdW and 0.29 (25%) in RPBE. In rev-vdW-DF2, all of them were too strong. RPBE's error is mostly that of NH₃ and two alkanes, which it binds too weakly or not at all. In rev-vdW-DF2, 7 differences between them of over 0.2 eV (0.61 on average) were 25% off, and 100% had the right sign. So rev-vdW-DF2 missed our pass mark (0.2 eV and 25%, with differences under 50% off and 85% right in sign). Trends between faces are barely tested. No measured case had a halogen, a precursor or a large ligand, or was on Mo or a compound.", "Against the 7 densest layers seen in vacuum on Ru and Rh, the mean absolute error was 0.10 of a layer (17% of the mean size) in rev-vdW-DF2, 0.14 (23%) in r²SCAN+rVV10, 0.10 (17%) in optB88-vdW and 0.08 (14%) in RPBE. Ours end where one more molecule binds by under 30 kT, partly at assumed temperatures, and Cl's and Br's were 56% and 31% too dense in rev-vdW-DF2, though slow sticking may limit the measured ones. Against 2 measured falls of binding with coverage on Ru, the mean absolute error was 0.18 eV (41% of the mean size) in rev-vdW-DF2, 0.15 (34%) in r²SCAN+rVV10, 0.18 (40%) in optB88-vdW and 0.07 (16%) in RPBE. So rev-vdW-DF2 met our pass mark (20% in the layers, and 0.2 eV and 50% in the falls). No measured case was of a large ligand, or on Mo or a compound.", "For 42 random fragments and faces, a search twice as long from another seed differed by 0.010 eV a copy on average over 216 counts (4% of their mean change with coverage), and 0.24 at worst, where no atom of the slab had moved by over 0.8 Å. Where one had, it was 0.037 eV a copy on average over 69 counts (11% of their mean change with coverage), and 0.23 at worst.", "In 54 random cases with no spin in the narrower cells, VASP's r²SCAN+rVV10 gave the changes in a copy's mean energy with coverage within 0.011 eV of this program's on average (2.4% of their mean size), and 0.05 eV at worst."], "search": "At each count the learned potential PET-MAD began 64 to 96 relaxations, of ordered and random arrangements and of changes to the lowest. Another learned potential also ranked the lowest, with short anneals. DFT relaxed up to 4 of each count, and a lower one may exist.", "reaction": "Al(solid) + CH4(g) → Al(CH3)* + 0.5 H2(g)", "how_to_read": "A further copy's energy is the mean for those added since the row before. Structures have z from the clean slab's highest atom, and leave out H. Distances between copies leave out H. Only the last listed copy vibrates, with everything else still, and it needn't be a typical one.", "clean_face_in_rev-vdW-DF2": {"sides_Å": [[10.41, 0.0], [-3.47, 9.82]], "repeats_of_its_smallest_cell": 8, "work_function_eV": 5.22, "highest_atoms_Å": "Al 6.94 6.14 -2.25; Al 1.74 6.14 -2.25; Al 5.21 3.68 -2.25; Al 8.68 1.23 -2.25; Al 0.00 3.68 -2.25; Al 3.47 1.23 -2.25; Al 3.47 8.59 -2.25; Al -1.74 8.59 -2.25; Ir 4.34 6.14 -2.33; Ir -0.87 6.14 -2.33; Ir 2.60 3.68 -2.33; Ir 6.08 1.23 -2.33; Ir 7.81 3.68 -2.33; Ir 0.87 1.23 -2.33; Ir 0.87 8.59 -2.33; Ir 6.08 8.59 -2.33; Al 5.21 7.36 0.00; Al 0.00 7.36 0.00; Al 3.47 4.91 0.00; Al 6.94 2.45 0.00; Al -1.73 4.91 0.00; Al 1.74 2.45 0.00; Al 5.21 0.00 0.00; Al 0.00 0.00 0.00; Ir 6.08 4.91 -0.25; Ir 0.87 4.91 -0.25; Ir 4.34 2.45 -0.24; Ir 7.81 0.00 -0.24; Ir -0.87 2.45 -0.24; Ir 2.60 0.00 -0.24; Ir 2.60 7.36 -0.25; Ir -2.60 7.36 -0.25"}, "layers": [{"copies": 1, "per_nm²": 1.0, "each_further_copy_eV": {"rev-vdW-DF2": -1.29, "r²SCAN+rVV10": -1.43, "optB88-vdW": -1.36, "RPBE": -1.0, "range": "0.43 eV, 34% of their mean size (0.14 eV without RPBE)", "signs": "agree"}, "in_rev-vdW-DF2": {"copies_by_their_bonds": {"Al to 2 Al and 2 Ir": 1}, "bonds_to_the_slab_Å": {"Al–Al": "2.91", "Al–Ir": "2.47"}, "mean_bader_charge_e": 1.24, "work_function_eV": 4.87, "largest_move_of_a_slab_atom_Å": 0.12, "the_last_copy's_wavenumbers_cm-1": "43 68 83 165 181 259 619 638 657 1170 1392 1394 2933 3008 3020", "structure_Å": "Al 0.00 3.68 1.81; C 0.01 3.69 3.76"}}, {"copies": 3, "per_nm²": 2.9, "each_further_copy_eV": {"rev-vdW-DF2": -1.25, "r²SCAN+rVV10": -1.42, "optB88-vdW": -1.33, "RPBE": -0.9, "range": "0.52 eV, 42% of their mean size (0.17 eV without RPBE)", "signs": "agree"}, "mean_of_all_copies_eV": {"rev-vdW-DF2": -1.26, "r²SCAN+rVV10": -1.42, "optB88-vdW": -1.34, "RPBE": -0.93}, "in_rev-vdW-DF2": {"copies_by_their_bonds": {"Al to 2 Al and 2 Ir": 3}, "bonds_to_the_slab_Å": {"Al–Al": "2.89 to 2.94", "Al–Ir": "2.42 to 2.51"}, "to_the_nearest_other_copy_Å": "3.35 to 4.21", "mean_bader_charge_e": 1.23, "work_function_eV": 4.42, "largest_move_of_a_slab_atom_Å": 0.23, "the_last_copy's_wavenumbers_cm-1": "60 78 95 172 189 262 606 633 650 1166 1393 1395 2928 2999 3013", "structure_Å": "Al 1.64 5.99 1.85; C 1.52 5.91 3.80; Al 3.58 8.72 1.86; C 3.68 8.81 3.81; Al -1.75 8.58 1.79; C -1.75 8.56 3.75"}}, {"copies": 4, "per_nm²": 3.9, "each_further_copy_eV": {"rev-vdW-DF2": -1.11, "r²SCAN+rVV10": -1.16, "optB88-vdW": -1.21, "RPBE": -0.74, "range": "0.47 eV, 45% of their mean size (0.10 eV without RPBE)", "signs": "agree"}, "mean_of_all_copies_eV": {"rev-vdW-DF2": -1.23, "r²SCAN+rVV10": -1.35, "optB88-vdW": -1.31, "RPBE": -0.88}, "in_rev-vdW-DF2": {"copies_by_their_bonds": {"Al to 2 Al and 2 Ir": 4}, "bonds_to_the_slab_Å": {"Al–Al": "2.90", "Al–Ir": "2.46"}, "to_the_nearest_other_copy_Å": "4.25", "mean_bader_charge_e": 1.21, "work_function_eV": 4.35, "largest_move_of_a_slab_atom_Å": 0.17, "the_last_copy's_wavenumbers_cm-1": "50 75 88 171 190 261 601 629 647 1166 1392 1393 2926 2999 3011", "structure_Å": "Al 0.00 3.69 1.80; C 0.03 3.71 3.76; Al 3.47 1.22 1.80; C 3.46 1.19 3.76; Al 3.47 8.59 1.80; C 3.49 8.62 3.76; Al 6.94 6.13 1.80; C 6.92 6.10 3.76"}}, {"copies": 6, "per_nm²": 5.9, "each_further_copy_eV": {"rev-vdW-DF2": -0.99, "r²SCAN+rVV10": -1.25, "optB88-vdW": -1.07, "RPBE": -0.48, "range": "0.77 eV, 81% of their mean size (0.26 eV without RPBE)", "signs": "agree"}, "mean_of_all_copies_eV": {"rev-vdW-DF2": -1.15, "r²SCAN+rVV10": -1.32, "optB88-vdW": -1.23, "RPBE": -0.75}, "in_rev-vdW-DF2": {"copies_by_their_bonds": {"Al to 2 Al and 2 Ir": 6}, "bonds_to_the_slab_Å": {"Al–Al": "2.89 to 3.01", "Al–Ir": "2.39 to 2.53"}, "to_the_nearest_other_copy_Å": "3.22", "mean_bader_charge_e": 1.23, "work_function_eV": 4.0, "largest_move_of_a_slab_atom_Å": 0.23, "the_last_copy's_wavenumbers_cm-1": "54 131 145 170 205 285 598 636 649 1167 1392 1396 2925 2992 3008", "structure_Å": "Al 3.28 1.10 1.84; C 3.01 0.99 3.79; Al 8.86 1.36 1.84; C 9.13 1.47 3.79; Al 7.04 6.32 1.84; C 7.09 6.60 3.79; Al 3.40 8.65 1.91; C 3.21 8.79 3.86; Al 5.28 3.63 1.91; C 5.46 3.49 3.86; Al 1.64 5.95 1.84; C 1.59 5.67 3.79"}}, {"copies": 7, "per_nm²": 6.8, "each_further_copy_eV": {"rev-vdW-DF2": -0.3, "r²SCAN+rVV10": -0.56, "optB88-vdW": -0.37, "RPBE": 0.45, "range": "1.01 eV, 240% of their mean size (0.26 eV without RPBE)", "signs": "differ, but only by RPBE's"}, "mean_of_all_copies_eV": {"rev-vdW-DF2": -1.03, "r²SCAN+rVV10": -1.21, "optB88-vdW": -1.11, "RPBE": -0.58}, "in_rev-vdW-DF2": {"copies_by_their_bonds": {"Al to 2 Al and 2 Ir": 7}, "bonds_to_the_slab_Å": {"Al–Al": "2.81 to 3.12", "Al–Ir": "2.39 to 2.53"}, "to_the_nearest_other_copy_Å": "3.04 to 3.22", "contacts_of_bonding_length_between_copies": {"Al–Al": 4}, "mean_bader_charge_e": 1.23, "work_function_eV": 3.71, "largest_move_of_a_slab_atom_Å": 0.23, "the_last_copy's_wavenumbers_cm-1": "109 167 175 209 262 272 601 629 651 1173 1393 1395 2930 3005 3010", "structure_Å": "Al 8.76 1.17 1.92; C 9.06 0.98 3.85; Al 0.07 3.88 1.84; C -0.02 4.20 3.78; Al 3.29 8.46 1.84; C 2.91 8.42 3.77; Al -1.54 8.45 1.88; C -1.15 8.17 3.80; Al 3.30 1.36 1.87; C 2.93 1.67 3.79; Al 6.76 6.27 1.87; C 6.33 6.55 3.78; Al 5.40 3.55 1.87; C 5.89 3.22 3.76"}}, {"copies": 8, "per_nm²": 7.8, "each_further_copy_eV": {"rev-vdW-DF2": 0.19, "r²SCAN+rVV10": 0.1, "optB88-vdW": 0.12, "RPBE": 1.01, "range": "0.91 eV, 256% of their mean size (0.09 eV without RPBE)", "signs": "agree"}, "mean_of_all_copies_eV": {"rev-vdW-DF2": -0.88, "r²SCAN+rVV10": -1.05, "optB88-vdW": -0.95, "RPBE": -0.38}, "in_rev-vdW-DF2": {"copies_by_their_bonds": {"Al to 2 Al and 2 Ir": 8}, "bonds_to_the_slab_Å": {"Al–Al": "2.82 to 3.08", "Al–Ir": "2.45"}, "to_the_nearest_other_copy_Å": "3.03", "contacts_of_bonding_length_between_copies": {"Al–Al": 8}, "mean_bader_charge_e": 1.23, "work_function_eV": 3.52, "largest_move_of_a_slab_atom_Å": 0.2, "the_last_copy's_wavenumbers_cm-1": "118 161 196 212 259 267 597 627 647 1170 1395 1396 2942 3013 3023", "structure_Å": "Al 5.37 3.57 1.88; C 5.76 3.29 3.79; Al -1.58 8.48 1.88; C -1.19 8.20 3.80; Al 3.31 8.70 1.88; C 2.92 8.97 3.79; Al 8.84 1.11 1.88; C 9.23 0.83 3.80; Al -0.16 3.80 1.88; C -0.55 4.07 3.80; Al 1.89 6.02 1.88; C 2.28 5.74 3.79; Al 6.78 6.25 1.88; C 6.39 6.52 3.80; Al 3.31 1.34 1.88; C 2.92 1.62 3.79"}}, {"copies": 9, "per_nm²": 8.8, "each_further_copy_eV": {"rev-vdW-DF2": 1.31, "r²SCAN+rVV10": 1.28, "optB88-vdW": 1.3, "RPBE": 2.44, "range": "1.16 eV, 73% of their mean size (0.03 eV without RPBE)", "signs": "agree"}, "mean_of_all_copies_eV": {"rev-vdW-DF2": -0.63, "r²SCAN+rVV10": -0.79, "optB88-vdW": -0.7, "RPBE": -0.07}, "in_rev-vdW-DF2": {"copies_by_their_bonds": {"Al to 2 Al and 2 Ir": 5, "Al to 1 Al and 2 Ir": 3, "Al to 1 Al and 1 Ir": 1}, "bonds_to_the_slab_Å": {"Al–Al": "2.52 to 3.12", "Al–Ir": "2.44 to 2.67"}, "to_the_nearest_other_copy_Å": "2.26 to 3.05", "contacts_of_bonding_length_between_copies": {"Al–Al": 11, "Al–C": 2}, "mean_bader_charge_e": 0.96, "work_function_eV": 3.71, "largest_move_of_a_slab_atom_Å": 0.32, "the_last_copy_is_bonded": "Al to 2 Al and 2 Ir", "the_last_copy's_wavenumbers_cm-1": "163 212 239 289 305 320 599 626 704 1162 1400 1415 2868 2961 2999", "structure_Å": "Al -1.86 8.68 1.87; C -2.37 8.93 3.76; Al 2.75 9.25 1.96; C 3.29 8.52 3.85; Al 4.10 6.99 2.29; C 3.16 5.46 3.42; Al 5.40 3.51 1.81; C 5.99 2.96 3.63; Al -0.02 3.70 1.91; C 0.06 3.82 3.89; Al 3.92 0.92 1.92; C 3.11 1.56 3.63; Al 8.76 1.13 1.89; C 8.95 1.00 3.85; Al 6.64 6.32 1.97; C 7.42 5.74 3.72; Al 1.58 6.19 1.98; C 0.39 7.06 3.30"}}, {"copies": 10, "per_nm²": 9.8, "each_further_copy_eV": {"rev-vdW-DF2": 1.89, "r²SCAN+rVV10": 2.02, "optB88-vdW": 1.82, "RPBE": 2.72, "range": "0.90 eV, 43% of their mean size (0.20 eV without RPBE)", "signs": "agree"}, "mean_of_all_copies_eV": {"rev-vdW-DF2": -0.38, "r²SCAN+rVV10": -0.51, "optB88-vdW": -0.45, "RPBE": 0.21}, "in_rev-vdW-DF2": {"copies_by_their_bonds": {"Al to 2 Al and 2 Ir": 5, "Al to 1 Al and 2 Ir": 5}, "bonds_to_the_slab_Å": {"Al–Al": "2.53 to 3.15", "Al–Ir": "2.42 to 3.04"}, "to_the_nearest_other_copy_Å": "2.35 to 3.05", "contacts_of_bonding_length_between_copies": {"Al–Al": 15, "Al–C": 1}, "work_function_eV": 4.02, "largest_move_of_a_slab_atom_Å": 0.65, "the_last_copy_is_bonded": "Al to 1 Al and 2 Ir", "the_last_copy's_wavenumbers_cm-1": "203 212 219 243 265 290 587 637 642 1180 1404 1414 2997 3062 3079", "structure_Å": "Al 1.53 6.38 1.84; C 0.69 6.93 3.52; Al 7.65 3.47 2.19; C 7.60 3.74 4.18; Al -2.12 8.89 1.87; C -1.73 9.03 3.83; Al 5.02 3.77 1.92; C 4.14 4.33 3.60; Al 6.14 1.31 1.93; C 5.02 0.76 3.56; Al 0.20 3.77 2.12; C 0.24 4.05 4.09; Al 3.42 1.16 1.89; C 2.16 2.04 3.09; Al 6.41 6.63 1.89; C 6.78 6.68 3.84; Al -1.24 0.74 2.06; C -1.39 0.66 4.05; Al 3.95 8.06 1.94; C 3.62 7.82 3.90"}}, {"copies": 11, "per_nm²": 10.8, "mean_of_all_copies_eV": {"rev-vdW-DF2": -0.08, "r²SCAN+rVV10": -0.19, "optB88-vdW": -0.15, "RPBE": 0.54}, "in_rev-vdW-DF2": {"copies_by_their_bonds": {"Al to 2 Al and 2 Ir": 6, "Al to 1 Al and 2 Ir": 4, "Al to 2 Ir": 1}, "bonds_to_the_slab_Å": {"Al–Al": "2.54 to 3.13", "Al–Ir": "2.40 to 2.86"}, "to_the_nearest_other_copy_Å": "2.11 to 2.82", "contacts_of_bonding_length_between_copies": {"Al–Al": 19, "Al–C": 5}, "work_function_eV": 3.51, "largest_move_of_a_slab_atom_Å": 1.23, "the_last_copy_is_bonded": "Al to 1 Al and 2 Ir", "the_last_copy's_wavenumbers_cm-1": "199 224 267 321 363 466 531 669 737 1214 1428 1433 2987 3048 3082", "structure_Å": "Al 6.64 6.37 1.95; C 5.94 6.83 3.77; Al 1.90 6.49 2.12; C 1.89 6.48 4.15; Al -1.71 8.65 1.87; C -2.98 9.59 3.00; Al 3.95 0.74 1.92; C 3.72 0.61 3.94; Al -0.17 3.50 2.83; C -0.99 4.14 4.59; Al 7.64 3.97 1.91; C 6.46 3.12 3.49; Al 2.89 9.10 1.87; C 3.08 9.14 3.85; Al 5.07 3.73 2.03; C 3.89 4.27 3.62; Al -1.17 6.07 2.06; C -1.10 7.39 3.65; Al 2.44 3.50 2.11; C 1.48 2.73 3.90; Al 5.26 10.70 2.29; C 5.31 10.82 4.34"}}, {"copies": 12, "per_nm²": 11.7, "mean_of_all_copies_eV": {"rev-vdW-DF2": 0.21, "r²SCAN+rVV10": 0.12, "optB88-vdW": 0.15, "RPBE": 0.86}, "in_rev-vdW-DF2": {"copies_by_their_bonds": {"Al to 1 Al and 2 Ir": 8, "Al to 2 Al and 2 Ir": 4}, "bonds_to_the_slab_Å": {"Al–Al": "2.56 to 3.17", "Al–Ir": "2.52 to 2.62"}, "to_the_nearest_other_copy_Å": "2.11 to 2.78", "contacts_of_bonding_length_between_copies": {"Al–Al": 22, "Al–C": 4}, "mean_bader_charge_e": 0.88, "work_function_eV": 3.85, "largest_move_of_a_slab_atom_Å": 0.6, "the_last_copy_is_bonded": "Al to 2 Al and 2 Ir", "the_last_copy's_wavenumbers_cm-1": "226 259 267 323 371 483 563 605 673 1241 1366 1391 2905 2949 3069", "structure_Å": "Al 2.32 5.49 1.99; C 2.27 5.53 4.03; Al 3.63 8.29 2.32; C 3.01 8.63 4.24; Al 3.51 1.39 2.34; C 4.13 1.04 4.26; Al -0.43 4.20 1.99; C -0.37 4.16 4.03; Al 7.53 5.49 1.99; C 7.47 5.53 4.03; Al 0.92 1.00 1.88; C 1.78 2.17 3.28; Al 6.25 8.69 1.87; C 5.35 7.52 3.26; Al 6.12 1.00 1.88; C 6.99 2.17 3.28; Al 4.78 4.20 1.99; C 4.84 4.16 4.03; Al 8.72 1.39 2.34; C 9.33 1.04 4.26; Al -1.57 8.30 2.32; C -2.20 8.63 4.24; Al 1.05 8.69 1.87; C 0.15 7.52 3.26"}}], "denser_layers": "The search stopped once further copies bound over 3.5 eV more weakly than a lone one on PET-MAD. Beyond 10 in the cell further copies bind over 3.5 eV more weakly than a lone one in rev-vdW-DF2, so those rows are forced packings. A real layer may saturate well before that, or take up more by rebuilding the face further.", "lower_structures": ["In rev-vdW-DF2, with 12 in the cell, a start in which a copy broke up ended 3.18 eV a cell lower, so that layer is at best metastable."], "whether_the_methods_agree_on_further_copies": {"margin_eV": 0.05, "on_each_member's_sign": {"agree": 7, "disagree": 1}, "on_each_pair's_order": {"agree": 26, "disagree": 1, "too_close_to_tell": 1}}, "doubts": ["Some of these results are doubtful; see the notes after them."], "notes_on_the_results": {"doubts": ["With 11 in the cell, atoms of the slab move by up to 1.2 Å, which the listed structures don't show. So those energies include a lifting of atoms or a rebuilding of the face, which wasn't searched for itself. They can lie several eV a cell above the lowest, so no further copy's energy is listed between such a row and the next."]}, "run_times": ["a search for a fragment's layers with the learned potential PET-MAD (124 atoms): 3,212 s on 16 vCPUs (AMD EPYC).", "anneals by molecular dynamics, and relaxations with a learned potential, and not DFT, 10 runs (69 to 124 atoms): 96 to 131 s each on one shared H100.", "relaxations with a learned potential, and not DFT, 10 runs (69 to 124 atoms): 1 to 4 s each on one shared H100.", "rev-vdW-DF2 relaxation of a slab in our DFT code, 37 runs (64 to 124 atoms): 18 to 532 s each on 16 vCPUs (AMD EPYC, Intel Xeon).", "rev-vdW-DF2 single point on a slab in our DFT code, with a search for lower electronic states, 12 runs (64 to 124 atoms): 13 to 347 s each on 16 vCPUs (AMD EPYC).", "r²SCAN+rVV10 single point on a slab in our DFT code, with a search for lower electronic states, 11 runs (64 to 124 atoms): 79 to 196 s each on 16 vCPUs (AMD EPYC).", "optB88-vdW single point on a slab in our DFT code, with a search for lower electronic states, 11 runs (64 to 124 atoms): 30 to 62 s each on 16 vCPUs (AMD EPYC).", "RPBE single point on a slab in our DFT code, with a search for lower electronic states, 11 runs (64 to 124 atoms): 19 to 55 s each on 16 vCPUs (AMD EPYC).", "rev-vdW-DF2 force constants of an adsorbate by finite differences in our DFT code, 10 runs (69 to 124 atoms): 398 to 596 s each on 16 vCPUs (AMD EPYC)."]}